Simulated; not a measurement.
{"material": "amorphous Si₅₀Al₂₅Ba₂₅ oxide", "family": "silicate glasses and oxynitrides", "design": {"base": "Si", "second": "Ba", "second_percent": 25, "third": "Al", "third_percent": 25, "fourth": null, "fourth_percent": 0, "nitrogen": 0}, "nominal_atomic_percent": {"Al": 9.52, "Ba": 9.52, "O": 61.9, "Si": 19.05}, "method": "One cell of this glass, which learned potentials quenched from the melt and DFT then relaxed. One cell's values scatter about the glass's. Springs kept the hot anions from pairing. So fast a quench leaves more disorder than a real glass has, and the composition may really crystallise or unmix. VASP then calculated the cells in r²SCAN+rVV10 at one k-point, without spin. A cell counts as relaxed if no force is over 0.15 eV/Å. A learned potential proposes how the ions follow a strain or a field, and directions in which it slides are pinned. That can leave one cell's modulus a fifth too high. The moduli are Voigt's averages, an upper bound. Neighbours are counted within 1.32 times the cation's usual distance to its three nearest anions, and their means are over the cations. The mean bond length averages each kind of bond's median. The formation energy is from the elements' crystals and molecules, whose runs had their own cutoff and k-meshes, with no correction. The electrons' responses are plain r²SCAN's. The spectrum is of independent electrons on a finer mesh, with the empty bands raised by HSE06's shift. Tauc's line is fitted where α is 30,000 to 200,000 per cm, and no gap is given where it ends well below the cells' lowest transitions. The index is at 633 nm, from ε∞ in a finite field, with that spectrum's dispersion.", "check_against_measurements": {"summary": "Against measurements on dense films and bulk glasses of oxides and oxynitrides, this method's mean error, and its root-mean-square error in a change, were: density 1% low and 5% (45 cases); Young's modulus 18% low and 21% (29 cases); index 1% high and 3% (34 cases); dielectric constant κ 3% low and 37% (76 cases); Tauc gap 13% low and 23% (31 cases, and 1 with no value). Over amorphous materials of all sorts, they were 1% high and 2% for 50 bond lengths, and 1% high and 13% for 53 coordination numbers. No formation energy or thermal conductivity was compared.", "properties": {"density": {"bar": "met", "least_change_taken_as_resolved": "12%"}, "Young's modulus": {"bar": "missed, with an error in a change of 21% (23% among films), against a bar of 11% and 64% for predicting no change", "least_change_taken_as_resolved": "26%"}, "refractive index": {"bar": "missed, with an error in a change of 4.1% among films, against a bar of 3.5% and 19% for predicting no change", "least_change_taken_as_resolved": "7%"}, "dielectric constant κ": {"bar": "missed, with an error in a change of 37% (45% among films), against a bar of 15% and 90% for predicting no change", "least_change_taken_as_resolved": "45%"}, "Tauc gap": {"bar": "missed, with an error in a change of 23%, against a bar of 9% and 39% for predicting no change", "least_change_taken_as_resolved": "26%"}, "mean bond length": {"bar": "missed, with an error in a change of 2.7% among films, against a bar of 2% and 22% for predicting no change", "least_change_taken_as_resolved": "4%"}, "mean coordination number": {"bar": "missed, with an error in a change of 13% (15% among films), against a bar of 10% and 69% for predicting no change", "least_change_taken_as_resolved": "17%"}}}, "atoms_in_the_cell": {"Al": 10, "Ba": 9, "O": 62, "Si": 19}, "density_g_per_cm3": 3.254, "youngs_modulus_gpa": 65.593, "mean_coordination": 4.842, "mean_bond_length_angstrom": 2.093, "formation_energy_ev_per_atom": -3.161, "static_dielectric_constant": 6.892, "refractive_index": 1.579, "tauc_gap_ev": 6.368, "bulk_modulus_gpa": 48.508, "shear_modulus_gpa": 25.73, "electronic_dielectric_constant": 2.458, "hse06_gap_between_levels_at_gamma_ev": 5.521, "failures": [], "structure_from_the_learned_potential": {"cubic_cell_side_angstrom": 11.615, "positions_angstrom": {"Al": [[6.7, 10.434, 2.926], [6.266, 3.445, 10.139], [3.7, 9.314, 7.571], [4.49, 1.817, 7.717], [8.251, 4.177, 0.996], [4.078, 4.496, 8.994], [9.121, 8.796, 4.548], [6.888, 0.965, 0.247], [3.227, 0.342, 2.617], [0.538, 6.83, 11.405]], "Ba": [[7.938, 0.469, 5.759], [2.546, 6.069, 3.12], [9.203, 6.858, 7.546], [1.76, 1.313, 10.486], [1.15, 10.443, 5.006], [9.707, 0.662, 2.142], [7.566, 9.517, 10.011], [5.869, 7.717, 4.623], [9.744, 5.382, 3.807]], "O": [[4.336, 5.796, 5.144], [0.891, 3.637, 0.214], [0.601, 6.738, 8.102], [4.185, 7.863, 6.736], [3.506, 4.058, 0.964], [8.685, 10.123, 7.806], [5.759, 10.773, 4.471], [4.859, 9.845, 8.852], [11.213, 9.801, 1.994], [4.444, 8.613, 0.301], [3.529, 10.865, 10.96], [11.113, 11.34, 7.285], [7.571, 2.166, 3.969], [7.524, 4.535, 2.57], [5.285, 0.972, 6.387], [0.614, 1.941, 8.115], [6.43, 7.055, 0.255], [8.22, 10.159, 3.848], [3.696, 10.488, 6.24], [7.471, 4.744, 11.161], [10.806, 3.118, 3.862], [1.995, 6.439, 5.922], [5.527, 2.463, 11.516], [3.99, 0.714, 8.97], [6.051, 11.538, 10.565], [1.933, 9.583, 0.816], [5.215, 3.137, 8.676], [2.019, 9.081, 8.069], [2.077, 6.021, 0.128], [6.408, 8.872, 2.155], [0.776, 8.118, 10.293], [10.783, 0.513, 4.45], [5.376, 2.95, 2.505], [6.941, 0.012, 1.695], [1.032, 4.303, 7.145], [10.232, 2.901, 10.658], [10.21, 2.103, 6.391], [7.695, 2.483, 1.272], [7.71, 2.64, 9.629], [0.191, 0.074, 0.313], [9.728, 1.197, 8.816], [4.719, 6.918, 2.372], [10.95, 5.895, 5.978], [1.538, 11.491, 2.569], [3.036, 2.624, 7.257], [8.557, 0.749, 11.135], [3.63, 5.579, 7.807], [10.962, 8.947, 8.308], [1.041, 2.102, 5.557], [8.244, 7.488, 5.325], [4.099, 10.574, 1.986], [9.967, 4.333, 1.133], [11.116, 5.545, 10.705], [5.395, 5.139, 10.096], [11.587, 7.165, 1.402], [3.46, 1.538, 1.353], [1.106, 8.24, 3.552], [7.397, 6.906, 9.46], [3.553, 0.596, 4.295], [2.806, 3.944, 10.071], [10.056, 7.955, 3.336], [10.26, 9.41, 5.794]], "Si": [[6.667, 6.091, 10.601], [10.189, 9.975, 7.305], [1.498, 2.79, 6.956], [9.046, 1.899, 10.103], [3.589, 6.368, 6.422], [4.662, 11.144, 9.817], [5.464, 7.84, 1.335], [10.949, 4.15, 11.464], [11.111, 2.004, 4.922], [2.317, 4.474, 11.514], [4.472, 2.759, 1.178], [10.814, 1.278, 7.653], [11.45, 8.263, 2.58], [4.577, 11.521, 5.33], [0.824, 10.668, 1.349], [3.518, 9.878, 0.658], [6.991, 2.976, 2.763], [0.719, 5.845, 6.742], [0.801, 8.246, 8.714]]}}, "structure_relaxed_by_dft": {"cubic_cell_side_angstrom": 11.565, "positions_angstrom": {"Al": [[6.713, 10.415, 2.945], [6.275, 3.455, 10.099], [3.601, 9.339, 7.545], [4.49, 1.867, 7.681], [8.229, 4.156, 0.966], [4.085, 4.506, 8.969], [9.059, 8.724, 4.555], [6.909, 0.943, 0.231], [3.16, 0.338, 2.572], [0.537, 6.768, 11.342]], "Ba": [[7.839, 0.496, 5.792], [2.544, 5.943, 3.137], [9.099, 6.779, 7.517], [1.787, 1.279, 10.388], [1.154, 10.28, 4.966], [9.759, 0.735, 2.172], [7.874, 9.566, 10.13], [5.759, 7.797, 4.683], [9.643, 5.35, 3.789]], "O": [[4.313, 5.778, 5.16], [0.927, 3.602, 0.244], [0.493, 6.847, 7.994], [3.982, 7.879, 6.684], [3.538, 4.054, 0.988], [8.56, 10.128, 7.706], [5.716, 10.789, 4.438], [4.808, 9.798, 8.773], [11.139, 9.697, 1.904], [4.499, 8.571, 0.293], [3.566, 10.822, 10.908], [11.029, 11.258, 7.173], [7.599, 2.126, 3.924], [7.472, 4.495, 2.526], [5.236, 1.046, 6.317], [0.64, 1.859, 8.019], [6.434, 6.933, 0.403], [8.2, 10.134, 3.917], [3.657, 10.501, 6.206], [7.468, 4.717, 11.07], [10.656, 3.027, 3.73], [1.92, 6.306, 5.883], [5.513, 2.444, 11.443], [4.07, 0.755, 8.948], [6.11, 11.441, 10.508], [1.95, 9.478, 0.772], [5.254, 3.185, 8.61], [1.899, 9.185, 8.05], [2.084, 5.995, 0.14], [6.421, 8.845, 2.198], [0.745, 8.091, 10.272], [10.916, 0.496, 4.455], [5.367, 2.844, 2.493], [6.956, 0.008, 1.688], [0.994, 4.332, 7.377], [10.267, 2.831, 10.583], [10.178, 2.109, 6.325], [7.684, 2.457, 1.22], [7.709, 2.602, 9.616], [0.189, 11.563, 0.201], [9.689, 1.164, 8.734], [4.641, 6.971, 2.446], [10.835, 5.715, 5.979], [1.486, 11.401, 2.494], [3.028, 2.674, 7.255], [8.59, 0.69, 11.084], [3.587, 5.601, 7.816], [10.777, 8.99, 8.426], [1.043, 2.39, 5.484], [8.155, 7.416, 5.295], [4.06, 10.52, 1.984], [9.944, 4.295, 1.097], [11.113, 5.474, 10.599], [5.383, 5.163, 10.066], [11.434, 7.066, 1.351], [3.411, 1.524, 1.303], [1.081, 8.128, 3.48], [7.398, 6.987, 9.523], [3.479, 0.634, 4.244], [2.842, 3.906, 10.048], [9.973, 7.909, 3.318], [10.23, 9.215, 5.826]], "Si": [[6.649, 6.103, 10.607], [10.082, 9.916, 7.272], [1.485, 2.862, 6.972], [9.056, 1.851, 10.051], [3.507, 6.341, 6.408], [4.708, 11.081, 9.758], [5.464, 7.813, 1.392], [10.943, 4.096, 11.396], [11.098, 2.032, 4.868], [2.345, 4.447, 11.483], [4.464, 2.716, 1.156], [10.77, 1.242, 7.566], [11.357, 8.172, 2.527], [4.521, 11.533, 5.282], [0.812, 10.558, 1.264], [3.532, 9.813, 0.638], [6.981, 2.923, 2.727], [0.646, 5.796, 6.761], [0.708, 8.304, 8.703]]}}, "run_times": ["melt and quench on the learned potential PET-MAD-S 1.6 (with VASP's single points, to correct its pressure), 6 runs (97 to 102 atoms): 4,496 to 7,719 s each on 4 vCPUs (AMD EPYC, Intel Xeon).", "r²SCAN+rVV10 relaxation in VASP, 6 runs (97 to 102 atoms): 441 to 1,443 s each on 16 vCPUs (AMD EPYC, Intel Xeon).", "r²SCAN response to a field in VASP, 4 runs (97 to 102 atoms): 1,110 to 2,226 s each on 16 vCPUs (AMD EPYC, Intel Xeon).", "r²SCAN+rVV10 force constants in VASP, 4 runs (97 to 102 atoms): 794 to 962 s each on 16 vCPUs (AMD EPYC, Intel Xeon).", "r²SCAN+rVV10 elastic constants in VASP, 6 runs (97 to 102 atoms): 718 to 1,782 s each on 16 vCPUs (AMD EPYC, Intel Xeon).", "HSE06 levels in VASP, 4 runs (97 to 102 atoms): 225 to 947 s each on 16 vCPUs (AMD EPYC, Intel Xeon).", "r²SCAN optical spectrum in VASP, 4 runs (97 to 102 atoms): 582 to 999 s each on 16 vCPUs (AMD EPYC).", "r²SCAN response to a field in VASP (again, by damped steps, as the Born charges had missed their sum rule) (97 atoms): 2,444 s on 16 vCPUs (AMD EPYC)."]}